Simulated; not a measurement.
{"material": "amorphous SiO₂/largely crystalline HfO₂ with an oxide layer of Lu, at 3.6×10¹⁴ cations/cm²", "family": "thinner and thicker dipole layers between amorphous silica and largely crystalline hafnia", "design": {"dopant": "Lu", "codopant": null, "share": 50, "cations": 4}, "added_cations_1e14_per_cm2": {"Lu": 3.63}, "method": "Learned potentials made this structure. NEP89 quenched the two films, and PET-MAD relaxed them, and then, with every mass set to 25 u, melted the middle of the stack at 5000 K, held it at 3200 K for 4.5 ps, cooled it to 1400 K in 9 ps and then to 100 K, and relaxed it. r²SCAN at 500 eV (PAW, Γ point, dipole correction) then relaxed it for up to 12 steps, towards 0.12 eV/Å. Atoms tagged 0 stayed where the potentials put them, and those tagged 2 moved as one body. The undoped stacks' and crystalline oxides' values were calculated beforehand in the DFT code, with the same PAW files. A threshold shift is the vacuum step of a blank, which is the same stack with a layer of HfO₂, less this stack's. The blank's layer has as many cations as this one. What HSE06 adds to the blank is taken from a blank with eight. No cell was tested for whether bonds still join the silica to the hafnia.", "check_against_measurements": "At this dose the method failed its check. With La, Al and Y, mean shifts from the blank were 0.165 V off, where predicting no shift gives 0.166, though the three came out in the measured order. From the stack with no layer, which wasn't the check's zero, they were 0.05 V off. The measured values were interpolated or scaled from other doses, and the other elements and quantities are unchecked at this one. No measured shift was compared for Lu.", "limits": "There is no silicon channel, gate metal or fixed charge, and the layer was put at the interface by hand. The potentials have no explicit long-range electrostatics. PET-MAD's energies favour large dipoles more than r²SCAN's do, so it probably exaggerates differences between layers. The slab's free faces can set its gap. The melt's height is fixed by an assumed volume for each oxide, which the added thickness mostly repeats.", "note": "This is one small glass. Its step scatters from glass to glass by 0.6 to 1.2 V, depending on the layer, so only the mean of many is a prediction. A state's shares are as the DFT code divides it among the atoms, and another division would give other shares.", "zero_of_the_shifts": "The blank only adds HfO₂ to HfO₂, which should shift nothing, yet its vacuum step lies 0.21 ± 0.05 V from that of the stack with no layer, for an unknown cause. So the zero of these shifts is unsure by about that much, and those from the blank were mostly more negative than the measured ones. This layer's mean shift is negative from the blank and positive from the stack with no layer, so the calculation doesn't show which way it moves a threshold.", "threshold_shift_of_all_cells_V": {"mean": -0.047, "standard_error": 0.087, "cells": 128, "mean_from_the_stack_with_no_layer": 0.166}, "r2SCAN": {"vacuum_step_hafnia_less_silica_eV": -1.353, "slab_gap_eV": 4.344, "highest_filled_state_shares": {"O": 0.96, "Si": 0.0, "Hf": 0.04, "Lu": 0.0}, "lowest_empty_state_shares": {"O": 0.39, "Si": 0.0, "Hf": 0.61, "Lu": 0.0}, "threshold_shift_V": -0.349, "largest_force_left_eV_per_angstrom": 0.058, "dopants": {"Lu": {"effective_coordination_number": 4.77, "oxygen_bond_angstrom": 2.179, "share_of_its_oxygens_on_Si": 0.44, "share_of_its_oxygens_on_Hf": 0.72}}, "Si_O_Si_bridges": 42, "oxygens_on_one_Si": 12, "O_O_bonds": 0}, "structure_from_the_learned_potentials": {"cell_angstrom": [10.5, 10.5, 27.0], "elements": "O Si Si O O Si Si O O Si O O Si O O O O O Si O O O O O O O O O Si O O Si O O O Si Si O O O Si O O O Si O O Si O O Si Si Si O Si O O O O Si O O Si Si Si O Si Si O O O O O O Hf O Hf Hf O O O O Hf Hf O Hf O O O O O O Hf Hf O O Hf Hf O O Hf O O Hf Hf O O O O Hf Hf O O Hf O O Hf O O O O O Hf O O Hf O Hf O Hf O O O O Hf O O O Hf O O O O Hf O Lu O Lu O O Lu Lu O O", "tags": "0111010000010110100011110101010100000000111101111010001110010101110110011122112221212211122212112211221222211112112111221212121112222212112211211111111111", "positions_angstrom": [[0.079, 10.281, 7.392], [7.403, 5.987, 10.328], [3.624, 5.449, 11.025], [1.538, 3.406, 9.44], [1.404, 2.57, 7.188], [6.796, 3.228, 8.86], [5.028, 10.358, 6.756], [2.867, 2.865, 5.078], [10.083, 4.404, 7.411], [9.795, 4.608, 5.8], [2.537, 8.238, 8.16], [6.712, 4.857, 9.323], [1.362, 2.436, 5.566], [7.075, 5.528, 11.862], [3.976, 0.145, 10.568], [9.0, 10.304, 5.232], [3.65, 6.834, 11.881], [5.268, 10.115, 8.335], [1.043, 3.939, 7.988], [8.203, 4.44, 5.449], [8.597, 9.36, 9.272], [4.74, 4.388, 11.628], [10.197, 3.428, 11.074], [6.874, 7.525, 10.106], [4.459, 1.349, 6.452], [8.126, 8.83, 12.055], [0.972, 0.906, 5.176], [2.217, 4.735, 11.556], [0.024, 10.211, 5.754], [9.032, 6.181, 10.258], [4.045, 9.175, 6.223], [1.394, 2.476, 13.662], [6.815, 3.069, 7.232], [0.403, 8.743, 5.233], [2.076, 5.134, 7.593], [9.358, 0.05, 8.444], [3.682, 5.298, 7.815], [0.218, 3.483, 5.039], [10.279, 6.094, 5.35], [7.656, 1.917, 5.113], [10.449, 6.833, 10.678], [5.311, 5.191, 13.996], [4.444, 9.866, 13.588], [1.759, 2.296, 12.083], [0.621, 7.326, 5.973], [3.87, 5.494, 9.427], [2.046, 3.789, 14.356], [5.311, 0.467, 9.75], [6.508, 10.204, 10.574], [2.228, 7.192, 5.762], [6.0, 4.599, 12.64], [4.264, 2.882, 5.924], [7.805, 0.562, 5.978], [8.265, 0.832, 7.523], [9.248, 2.22, 10.474], [5.751, 2.074, 9.446], [6.78, 3.308, 13.301], [6.435, 10.212, 5.973], [4.238, 3.925, 7.181], [0.754, 7.67, 13.457], [4.31, 6.599, 7.061], [1.101, 6.188, 9.677], [3.308, 7.849, 6.771], [1.322, 3.468, 11.026], [1.177, 7.614, 8.804], [9.974, 1.072, 9.572], [7.058, 3.302, 5.661], [7.563, 8.988, 10.505], [0.401, 8.348, 10.065], [5.545, 3.432, 5.044], [0.199, 7.421, 7.557], [8.516, 1.589, 11.741], [6.906, 7.517, 17.94], [1.744, 1.154, 14.524], [4.263, 3.806, 20.435], [0.381, 3.809, 21.909], [5.501, 7.205, 16.544], [2.895, 5.46, 17.829], [5.678, 5.561, 19.952], [3.149, 5.556, 20.147], [2.823, 0.305, 21.958], [3.948, 5.85, 16.119], [6.927, 2.055, 21.535], [0.096, 7.576, 16.489], [8.4, 5.556, 20.147], [6.928, 9.055, 21.536], [4.272, 8.934, 16.309], [9.145, 0.324, 18.414], [1.498, 6.828, 14.669], [8.072, 7.304, 21.959], [5.632, 3.809, 21.907], [5.676, 2.059, 19.95], [0.334, 0.31, 15.6], [1.678, 9.054, 21.537], [3.91, 0.26, 18.308], [9.406, 7.404, 18.249], [1.678, 5.555, 21.538], [4.264, 7.306, 20.436], [1.363, 9.418, 16.587], [9.934, 8.052, 14.35], [1.677, 2.055, 21.535], [0.382, 0.309, 21.909], [7.064, 0.411, 14.198], [9.515, 3.806, 20.435], [9.514, 7.308, 20.436], [0.381, 7.31, 21.911], [0.427, 2.06, 19.952], [4.921, 1.813, 15.826], [9.11, 3.896, 18.178], [5.345, 10.344, 15.157], [8.204, 5.742, 17.791], [3.15, 9.055, 20.147], [9.522, 5.841, 16.24], [8.374, 1.935, 13.654], [8.073, 0.305, 21.958], [4.052, 3.734, 18.276], [7.92, 9.307, 17.907], [6.614, 3.079, 17.606], [2.822, 7.303, 21.96], [3.149, 2.058, 20.146], [1.503, 4.473, 17.076], [8.399, 9.057, 20.147], [8.206, 9.154, 14.035], [2.824, 3.805, 21.961], [10.277, 1.842, 16.653], [9.513, 0.307, 20.434], [1.715, 7.212, 17.675], [4.977, 1.976, 17.844], [6.764, 0.38, 17.363], [4.263, 0.307, 20.434], [5.631, 0.31, 21.908], [0.429, 5.56, 19.953], [8.4, 2.057, 20.145], [5.631, 7.309, 21.911], [2.958, 8.957, 17.815], [0.428, 9.059, 19.951], [9.521, 0.221, 14.09], [9.141, 9.204, 16.306], [6.928, 5.555, 21.537], [5.678, 9.059, 19.952], [4.185, 7.308, 18.289], [8.169, 2.818, 15.595], [8.073, 3.805, 21.96], [8.368, 2.053, 17.592], [0.214, 6.697, 12.252], [10.46, 3.887, 15.907], [10.277, 2.81, 13.903], [6.192, 3.705, 15.488], [8.243, 2.922, 9.459], [1.6, 8.884, 12.895], [3.455, 9.149, 11.974], [3.134, 5.541, 14.104], [6.595, 8.505, 15.236], [6.75, 5.552, 16.412]]}, "structure_after_r2SCAN": {"cell_angstrom": [10.5, 10.5, 27.0], "elements": "O Si Si O O Si Si O O Si O O Si O O O O O Si O O O O O O O O O Si O O Si O O O Si Si O O O Si O O O Si O O Si O O Si Si Si O Si O O O O Si O O Si Si Si O Si Si O O O O O O Hf O Hf Hf O O O O Hf Hf O Hf O O O O O O Hf Hf O O Hf Hf O O Hf O O Hf Hf O O O O Hf Hf O O Hf O O Hf O O O O O Hf O O Hf O Hf O Hf O O O O Hf O O O Hf O O O O Hf O Lu O Lu O O Lu Lu O O", "tags": "0111010000010110100011110101010100000000111101111010001110010101110110011122112221212211122212112211221222211112112111221212121112222212112211211111111111", "positions_angstrom": [[0.079, 10.281, 7.392], [7.39, 6.006, 10.25], [3.636, 5.421, 10.989], [1.574, 3.398, 9.419], [1.404, 2.57, 7.188], [6.812, 3.242, 8.845], [5.028, 10.358, 6.756], [2.867, 2.865, 5.078], [10.083, 4.404, 7.411], [9.795, 4.608, 5.8], [2.537, 8.238, 8.16], [6.694, 4.872, 9.264], [1.362, 2.436, 5.566], [7.086, 5.534, 11.783], [3.955, 0.242, 10.521], [9.0, 10.304, 5.232], [3.669, 6.79, 11.865], [5.268, 10.115, 8.335], [1.043, 3.939, 7.988], [8.203, 4.44, 5.449], [8.583, 9.365, 9.25], [4.759, 4.343, 11.528], [10.22, 3.44, 11.036], [6.835, 7.532, 10.038], [4.459, 1.349, 6.452], [8.136, 8.782, 11.979], [0.972, 0.906, 5.176], [2.238, 4.718, 11.54], [0.024, 10.211, 5.754], [9.014, 6.206, 10.165], [4.045, 9.175, 6.223], [1.406, 2.43, 13.578], [6.815, 3.069, 7.232], [0.403, 8.743, 5.233], [2.076, 5.134, 7.593], [9.358, 0.05, 8.444], [3.682, 5.298, 7.815], [0.218, 3.483, 5.039], [10.279, 6.094, 5.35], [7.656, 1.917, 5.113], [10.425, 6.833, 10.626], [5.33, 5.198, 13.87], [4.453, 9.887, 13.462], [1.791, 2.255, 12.004], [0.621, 7.326, 5.973], [3.877, 5.52, 9.407], [2.026, 3.759, 14.271], [5.315, 0.496, 9.73], [6.47, 10.182, 10.569], [2.228, 7.192, 5.762], [6.017, 4.58, 12.531], [4.264, 2.882, 5.924], [7.805, 0.562, 5.978], [8.265, 0.832, 7.523], [9.266, 2.246, 10.419], [5.792, 2.083, 9.441], [6.776, 3.284, 13.175], [6.435, 10.212, 5.973], [4.238, 3.925, 7.181], [0.773, 7.652, 13.35], [4.31, 6.599, 7.061], [1.104, 6.188, 9.66], [3.308, 7.849, 6.771], [1.342, 3.452, 10.993], [1.176, 7.617, 8.796], [9.992, 1.088, 9.54], [7.058, 3.302, 5.661], [7.537, 8.98, 10.46], [0.385, 8.353, 10.042], [5.545, 3.432, 5.044], [0.199, 7.421, 7.557], [8.493, 1.593, 11.642], [6.922, 7.514, 17.769], [1.75, 1.112, 14.439], [4.298, 3.814, 20.238], [0.416, 3.817, 21.713], [5.504, 7.194, 16.386], [2.89, 5.461, 17.668], [5.713, 5.569, 19.755], [3.184, 5.564, 19.95], [2.858, 0.313, 21.761], [3.947, 5.834, 15.962], [6.962, 2.063, 21.339], [0.115, 7.576, 16.343], [8.435, 5.565, 19.95], [6.962, 9.063, 21.339], [4.265, 8.923, 16.137], [9.153, 0.322, 18.221], [1.508, 6.802, 14.552], [8.107, 7.313, 21.762], [5.667, 3.817, 21.71], [5.711, 2.067, 19.753], [0.306, 0.301, 15.501], [1.713, 9.062, 21.34], [3.932, 0.259, 18.116], [9.425, 7.41, 18.075], [1.712, 5.563, 21.341], [4.299, 7.314, 20.24], [1.351, 9.417, 16.472], [9.977, 8.083, 14.236], [1.712, 2.063, 21.338], [0.417, 0.317, 21.712], [7.071, 0.382, 14.065], [9.55, 3.814, 20.238], [9.549, 7.316, 20.239], [0.416, 7.319, 21.715], [0.462, 2.068, 19.755], [4.921, 1.824, 15.656], [9.119, 3.91, 18.003], [5.357, 10.349, 15.036], [8.214, 5.754, 17.612], [3.185, 9.063, 19.95], [9.518, 5.851, 16.065], [8.372, 1.909, 13.553], [8.108, 0.313, 21.761], [4.06, 3.748, 18.091], [7.913, 9.312, 17.75], [6.611, 3.066, 17.447], [2.857, 7.311, 21.763], [3.184, 2.066, 19.949], [1.495, 4.468, 16.942], [8.434, 9.065, 19.95], [8.213, 9.138, 13.952], [2.858, 3.813, 21.764], [10.275, 1.865, 16.508], [9.548, 0.315, 20.237], [1.74, 7.209, 17.507], [4.958, 1.991, 17.665], [6.76, 0.361, 17.161], [4.298, 0.315, 20.238], [5.666, 0.318, 21.711], [0.464, 5.569, 19.756], [8.435, 2.065, 19.949], [5.666, 7.317, 21.714], [2.97, 8.958, 17.645], [0.463, 9.067, 19.754], [9.521, 0.216, 13.979], [9.129, 9.204, 16.146], [6.963, 5.563, 21.34], [5.713, 9.067, 19.756], [4.205, 7.312, 18.112], [8.174, 2.841, 15.448], [8.108, 3.813, 21.763], [8.378, 2.069, 17.439], [0.186, 6.652, 12.193], [10.466, 3.904, 15.739], [10.289, 2.76, 13.771], [6.189, 3.704, 15.342], [8.282, 2.987, 9.411], [1.629, 8.842, 12.762], [3.483, 9.153, 11.848], [3.132, 5.514, 13.968], [6.591, 8.484, 15.093], [6.745, 5.543, 16.268]]}, "run_times": ["melt and quench of 2 cells with the learned potential PET-MAD, 64 runs (154 atoms): 1,735 to 4,875 s each on 4 vCPUs (AMD EPYC, Intel Xeon).", "r²SCAN relaxation, 128 runs (154 atoms): 93 to 988 s each on 16 vCPUs (AMD EPYC, Intel Xeon).", "HSE06 single point, 4 runs (154 atoms): 385 to 633 s each on 16 vCPUs (AMD EPYC, Intel Xeon)."]}